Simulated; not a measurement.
{"formula": "TaPtCuZn", "space_group": "F-43m", "property": "orbital make-up of the electronic states", "method": {"name": "r²SCAN, with Löwdin's projections of the states", "program": "our DFT code", "known_error": "In our tests on 61 crystals, our DFT code and VASP agreed within 0.05 eV on a centre and 1 point on a share nine times in ten, but another choice of orbitals often changes a share by 10 to 60% of itself, and typically moves a centre by 0.1 eV, or by 0.3 for an early metal's d and 0.7 for a metal's p."}, "notes": ["Our DFT code projects the states on free atoms' orbitals, made orthogonal by Löwdin's method, and our own script averages over energy, so counts and shares are approximate.", "A shell's centre is the mean energy of the middle 80% of its filled states, over all its element's atoms, and its marks are the means around their 10% and 90% points. Its count includes its share of the bonds, so a formally empty shell has one too.", "In our tests against measurement (in arXiv:1505.05245 and arXiv:2007.11150), r²SCAN put the d states of Zn and Cd 1.6 to 3.2 eV too high.", "Energies are from the Fermi level, and states are counted down to −12 eV, or −17 for Ta 5d and Zn 3d. A shell may have gaps between its marks, so its centre is a mean and needn't be a level. Weight in a distant band can pull a mark far out, and the centre too.", "Densities of states are of both spins, and are converged to about 5%, except beside narrow peaks and in dips. Those at the Fermi level are averaged over about 0.1 eV, so beside a steep edge they take in its tail.", "The rest of the states lies in shells that aren't named, such as most elements' outer s, or in no orbital, as between the atoms. Most metals' empty p shells aren't projected on, so their neighbours' counts and shares take in part of that weight.", "These states are calculated without spin–orbit coupling, which would split Pt 5d and Ta 5d."], "values": {"filled_shells": {"Ta 5d": {"electrons_per_atom": 4.3, "centre_eV": -2.91, "lower_mark_eV": -6.3, "upper_mark_eV": -0.3}, "Pt 5d": {"electrons_per_atom": 8.9, "centre_eV": -4.35, "lower_mark_eV": -6.3, "upper_mark_eV": -2.3}, "Cu 3d": {"electrons_per_atom": 9.7, "centre_eV": -3.24, "lower_mark_eV": -4.5, "upper_mark_eV": -2.1}, "Zn 3d": {"electrons_per_atom": 10.0, "centre_eV": -7.46, "lower_mark_eV": -7.7, "upper_mark_eV": -6.5}}, "states_at_the_fermi_level_per_eV_per_atom": 0.27, "mean_states_per_eV_per_atom_in_ranges_from_the_fermi_level": {"−1.5 to 0 eV": 0.59, "−0.3 to 0 eV": 0.58, "0 to 0.3 eV": 0.13, "0 to 1.5 eV": 0.33}, "shares_at_the_fermi_level_percent": {"Ta 5d": 60, "Cu 3d": 14, "Pt 5d": 11, "the rest": 15}, "states_at_the_fermi_level_per_eV_per_atom_of_its_element": {"Ta 5d": 0.65, "Pt 5d": 0.12, "Cu 3d": 0.15, "Zn 3d": 0.005}}, "structure": {"cell": {"a": 6.165}, "sites": [["Ta", "4a", 0, 0, 0], ["Pt", "4c", 0.25, 0.25, 0.25], ["Cu", "4d", 0.75, 0.75, 0.75], ["Zn", "4b", 0.5, 0.5, 0.5]], "relaxed_in": "r²SCAN", "starting_structure": "a calculated one from the Open Quantum Materials Database"}, "ground_state": {"method": "r²SCAN", "program": "our DFT code", "energy_above_hull_meV_per_atom": 64, "magnetic_order": "none"}, "notes_on_the_results": {"notes": ["Within 1.5 eV of the Fermi level the density of states, per eV and atom and averaged over about 0.1 eV, is highest (1.16) at the upper end of that range. Within 1.5 eV of the Fermi level it is lowest (0.11) at +0.20 eV."]}, "run_times": {"this_property": ["Our DFT code, r²SCAN single point with density of states (4 atoms, 10×10×10 k-mesh, 18×18×18 k-mesh for the density of states): 25 s on 4 vCPUs (AMD EPYC)."]}}